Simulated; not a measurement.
{"material": "amorphous Ge₁₄S₆₇Se₁₉", "family": "infrared chalcogenide glasses", "design": {"base": "S", "second": "Ge", "second_percent": 14, "third": "Se", "third_percent": 19, "fourth": null, "fourth_percent": 0}, "nominal_atomic_percent": {"Ge": 14.0, "S": 67.0, "Se": 19.0}, "method": "One cell of this glass, which learned potentials quenched from the melt and DFT then relaxed. One cell's values scatter about the glass's. The melts were cooled under a load, which was chosen to bring six trial glasses near their measured densities. So fast a quench leaves more disorder than a real glass has, and the composition may really crystallise or unmix. VASP then calculated the cells in r²SCAN+rVV10 at one k-point, without spin. A cell counts as relaxed if no force is over 0.15 eV/Å. A learned potential proposes how the ions follow a strain or a field, and directions in which it slides are pinned. That can leave one cell's modulus a fifth too high. The moduli are Voigt's averages, an upper bound. Neighbours are counted within 0.4 Å of the sum of their covalent radii but not across four-membered rings, and their means are over the atoms. The mean bond length averages each kind of bond's median. The formation energy is from the elements' crystals and molecules, whose runs had their own cutoff and k-meshes, with no correction. The electrons' responses are plain r²SCAN's. The spectrum is of independent electrons on a finer mesh, with the empty bands raised by HSE06's shift. Tauc's line is fitted where α is 100,000 to 400,000 per cm. The index is at 1550 nm, from that spectrum alone. The index leaves out the defects' absorption, below the Tauc gap or under 0.25 eV in r²SCAN. A nearly gapless cell's index can be a fifth from the others'.", "check_against_measurements": {"summary": "Against measurements on chalcogenide films and glasses, this method's mean error, and its root-mean-square error in a change, were: density 3% low and 4% (32 cases, and 1 with no value); Young's modulus 14% low and 20% (32 cases); index 7% high and 11% (18 cases); dielectric constant κ 4% high and 24% (8 cases, and 2 with no value); Tauc gap 22% low and 29% (27 cases). Over amorphous materials of all sorts, they were 1% high and 2% for 50 bond lengths, and 1% high and 13% for 53 coordination numbers. Between like materials the Tauc gap did no better than predicting no change. There were too few cases to judge dielectric constant κ. No formation energy or thermal conductivity was compared.", "properties": {"density": {"bar": "met", "least_change_taken_as_resolved": "10%"}, "Young's modulus": {"bar": "missed, with an error in a change of 20%, against a bar of 13% and 44% for predicting no change", "least_change_taken_as_resolved": "22%"}, "refractive index": {"bar": "missed, with an error in a change of 11%, against a bar of 3.5% and 22% for predicting no change", "least_change_taken_as_resolved": "13%"}, "mean bond length": {"bar": "missed, with an error in a change of 2.7% among films, against a bar of 2% and 22% for predicting no change", "least_change_taken_as_resolved": "4%"}, "mean coordination number": {"bar": "missed, with an error in a change of 13% (15% among films), against a bar of 10% and 69% for predicting no change", "least_change_taken_as_resolved": "17%"}}, "failed": {"Tauc gap, between like materials": "an error in a change of 29%, against a bar of 9% and 24% for predicting no change"}}, "atoms_in_the_cell": {"Ge": 14, "S": 67, "Se": 19}, "density_g_per_cm3": 2.826, "youngs_modulus_gpa": 11.711, "mean_coordination": 2.28, "mean_bond_length_angstrom": 2.199, "formation_energy_ev_per_atom": -0.05, "static_dielectric_constant": 5.752, "refractive_index": 2.201, "bulk_modulus_gpa": 9.345, "shear_modulus_gpa": 4.535, "electronic_dielectric_constant": 4.893, "hse06_gap_between_levels_at_gamma_ev": 2.426, "failures": [], "structure_from_the_learned_potential": {"cubic_cell_side_angstrom": 13.923, "positions_angstrom": {"Ge": [[13.038, 9.02, 8.352], [3.92, 0.112, 5.628], [6.887, 11.05, 4.394], [2.704, 6.058, 2.287], [13.857, 7.804, 2.153], [7.218, 10.02, 9.613], [7.734, 8.542, 12.705], [6.992, 7.451, 4.434], [8.185, 7.924, 7.062], [7.324, 6.61, 9.979], [13.021, 6.902, 11.276], [6.273, 2.256, 6.865], [10.836, 7.656, 0.108], [3.907, 1.227, 13.853]], "S": [[3.879, 11.793, 5.408], [0.251, 12.245, 0.476], [4.32, 5.573, 0.784], [12.337, 8.999, 1.091], [1.674, 9.222, 2.136], [9.082, 6.636, 8.64], [4.854, 5.046, 11.156], [9.071, 1.126, 5.316], [11.777, 9.149, 6.452], [8.482, 2.421, 10.952], [1.92, 2.491, 11.381], [11.105, 7.852, 11.836], [0.711, 5.907, 1.289], [12.967, 9.278, 4.847], [1.398, 13.123, 3.548], [6.36, 9.216, 3.238], [9.291, 11.961, 2.521], [6.98, 1.149, 10.097], [0.654, 13.068, 7.415], [6.72, 5.638, 3.121], [5.853, 8.257, 9.65], [8.947, 8.74, 0.642], [3.611, 12.984, 0.395], [8.397, 10.065, 7.685], [7.534, 0.849, 8.192], [10.454, 2.98, 7.623], [2.537, 0.849, 4.009], [5.909, 10.744, 0.501], [5.702, 1.855, 1.134], [11.467, 0.334, 0.405], [2.931, 8.06, 3.283], [2.762, 4.529, 3.928], [0.837, 1.606, 12.853], [3.128, 10.81, 11.303], [3.633, 0.561, 7.82], [5.791, 1.123, 5.01], [3.076, 5.659, 10.163], [13.27, 12.34, 6.032], [12.83, 6.896, 9.045], [3.71, 5.589, 5.412], [13.23, 7.273, 4.221], [1.555, 12.189, 11.134], [5.979, 6.575, 1.407], [1.979, 5.835, 11.864], [11.125, 13.59, 10.054], [12.956, 2.718, 2.407], [12.061, 3.431, 8.684], [13.737, 0.801, 8.346], [11.027, 4.402, 12.793], [5.438, 12.426, 13.428], [7.94, 6.407, 12.091], [8.637, 10.05, 11.315], [5.687, 11.309, 6.276], [7.978, 13.506, 2.409], [9.141, 7.533, 5.099], [11.07, 12.101, 8.701], [6.114, 4.766, 9.59], [6.082, 7.443, 6.473], [12.23, 12.402, 0.973], [2.093, 8.587, 6.316], [6.004, 11.88, 9.775], [8.678, 2.947, 4.544], [13.512, 4.355, 7.418], [6.175, 12.583, 2.867], [8.443, 1.886, 12.878], [13.458, 13.474, 4.318], [13.121, 0.215, 10.212]], "Se": [[1.949, 2.304, 0.731], [5.445, 9.011, 13.081], [12.679, 3.898, 4.156], [13.092, 4.632, 12.088], [0.001, 11.277, 12.317], [0.202, 2.937, 5.916], [7.517, 4.134, 6.099], [3.881, 1.429, 11.447], [11.044, 1.439, 2.231], [4.006, 11.051, 9.313], [11.646, 10.244, 9.852], [9.213, 11.459, 4.691], [10.981, 1.069, 6.446], [6.929, 3.241, 13.903], [4.154, 2.697, 7.871], [1.142, 7.905, 12.004], [10.871, 5.373, 0.838], [1.497, 9.466, 8.206], [2.231, 6.351, 6.827]]}}, "structure_relaxed_by_dft": {"cubic_cell_side_angstrom": 13.996, "positions_angstrom": {"Ge": [[13.097, 8.961, 8.359], [3.917, 0.194, 5.611], [6.861, 11.14, 4.495], [2.731, 6.112, 2.259], [13.922, 7.854, 2.113], [7.167, 10.121, 9.686], [7.752, 8.621, 12.766], [6.946, 7.538, 4.497], [8.161, 8.035, 7.129], [7.328, 6.718, 10.032], [13.07, 6.914, 11.331], [6.382, 2.214, 6.939], [10.87, 7.748, 0.069], [3.859, 1.12, 13.897]], "S": [[3.81, 11.929, 5.471], [0.306, 12.258, 0.466], [4.374, 5.622, 0.767], [12.419, 9.068, 1.019], [1.679, 9.267, 2.083], [9.118, 6.801, 8.722], [4.831, 5.016, 11.125], [9.181, 1.238, 5.373], [11.727, 8.995, 6.513], [8.5, 2.44, 11.053], [1.95, 2.492, 11.43], [11.143, 7.898, 11.86], [0.71, 5.927, 1.295], [12.644, 9.279, 4.756], [1.436, 13.263, 3.499], [6.327, 9.309, 3.298], [9.386, 12.149, 2.717], [7.081, 1.092, 10.153], [0.871, 13.02, 7.631], [6.708, 5.729, 3.174], [5.817, 8.342, 9.716], [8.996, 8.874, 0.613], [3.662, 12.92, 0.314], [8.326, 10.19, 7.741], [7.687, 0.842, 8.255], [10.692, 3.028, 7.81], [2.537, 0.939, 3.96], [5.962, 10.76, 0.51], [5.633, 1.838, 1.108], [11.618, 0.333, 0.573], [2.937, 8.123, 3.239], [2.857, 4.593, 3.913], [0.797, 1.586, 12.812], [3.046, 10.88, 11.35], [3.506, 0.721, 7.766], [5.885, 1.068, 5.079], [3.043, 5.666, 10.146], [13.771, 12.124, 6.157], [12.873, 6.844, 9.094], [3.795, 5.673, 5.389], [13.219, 7.334, 4.169], [1.464, 12.269, 11.178], [5.987, 6.662, 1.446], [1.942, 5.837, 11.838], [11.13, 13.566, 9.909], [13.075, 2.915, 2.464], [12.445, 3.349, 8.719], [13.85, 0.675, 8.365], [11.036, 4.531, 12.845], [5.54, 12.441, 13.504], [7.939, 6.478, 12.152], [8.634, 10.133, 11.362], [5.604, 11.427, 6.351], [8.009, 13.619, 2.583], [9.097, 7.64, 5.152], [11.198, 12.071, 8.579], [6.157, 4.846, 9.61], [6.056, 7.533, 6.561], [12.41, 12.464, 1.108], [1.871, 8.611, 6.196], [5.913, 11.973, 9.813], [8.758, 3.051, 4.577], [13.786, 4.322, 7.435], [6.226, 12.611, 2.869], [8.393, 1.935, 12.971], [13.667, 13.377, 4.538], [13.095, 0.185, 10.207]], "Se": [[1.863, 2.132, 0.703], [5.463, 9.027, 13.148], [13.002, 3.834, 4.37], [13.133, 4.671, 12.186], [13.928, 11.343, 12.368], [0.576, 2.859, 6.011], [7.592, 4.141, 6.183], [3.881, 1.352, 11.506], [11.323, 1.413, 2.431], [3.949, 11.074, 9.36], [11.736, 10.256, 9.827], [9.176, 11.565, 4.871], [11.104, 1.222, 6.455], [6.784, 3.255, 13.918], [4.306, 2.774, 7.939], [1.123, 7.934, 12.032], [10.92, 5.491, 0.831], [1.44, 9.473, 8.15], [2.268, 6.434, 6.758]]}}, "run_times": ["melt and quench on a learned NEP in LAMMPS, and an anneal on PET-MAD-S 1.6, 6 runs (100 atoms): 1,185 to 1,238 s each on 4 vCPUs (AMD EPYC).", "r²SCAN+rVV10 relaxation in VASP, 6 runs (100 atoms): 429 to 1,302 s each on 16 vCPUs (AMD EPYC).", "r²SCAN response to a field in VASP, 4 runs (100 atoms): 1,560 to 3,144 s each on 16 vCPUs (AMD EPYC).", "r²SCAN+rVV10 force constants in VASP, 4 runs (100 atoms): 415 to 992 s each on 16 vCPUs (AMD EPYC).", "r²SCAN+rVV10 elastic constants in VASP, 6 runs (100 atoms): 758 to 1,869 s each on 16 vCPUs (AMD EPYC, Intel Xeon).", "HSE06 levels in VASP, 4 runs (100 atoms): 142 to 182 s each on 16 vCPUs (AMD EPYC, Intel Xeon).", "r²SCAN optical spectrum in VASP, 4 runs (100 atoms): 429 to 731 s each on 16 vCPUs (AMD EPYC)."]}